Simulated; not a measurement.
{"subject": "Segregation of B to the coincidence interface of Cu(111) with Ta-terminated trigonal Ta2N(0001)", "series": ["Guests at the coincidence interface of Cu(111) with Ta-terminated trigonal Ta2N(0001), in which the guest changes", "B at the interfaces of Cu (fcc), in which the other material or the faces that meet changes"], "method": "Plane-wave PAW r²SCAN, at a cutoff of 510 eV, with no spin–orbit coupling, zero-point energy or entropy. The periodic cell has 145 sites and one guest for every 0.72 nm² of the interface, 9.1 Å from its images. Its size is fixed, and its second interface, whose atoms are held, is 14.7 Å away across the Cu. The learned potential PET-MAD proposed forms at the interface from 68 starts. r²SCAN relaxed 6 of those forms, mostly the likeliest to be lowest. The perfect crystal, in a cell of 108 sites, was searched likewise. The starts had the guest both on sites and in holes, and an atom that it replaces goes to the perfect crystal. A guest beside a vacancy wasn't tried, and a large one may lie lower there. Nor was it tried on the sites of the Ta2N or inside that, where it may lie lower. Relaxations ran to 0.015 eV/Å, looser than the program's default, on 6 k-points with a Gaussian smearing of 0.25 eV. Each energy is a single point on 34 k-points, at a smearing of 0.15 eV, with a search for lower electronic states, extrapolated to no smearing. In those the program solves a few k-points and interpolates to the rest, which isn't its default, and the search's trials take a coarser mesh. The other cells' meshes are about as dense. The other methods are such single points on r²SCAN's lowest structures, scaled to their own volume of Cu: PBEsol (480 eV, lengths × 0.9964) and RPBE (480 eV, lengths × 1.0269). Neighbours are an element's atoms up to 1.25 times as far as its nearest. A segregation energy is a form's energy less that of the guest's lowest form in the perfect crystal, so a negative one means that the interface binds it. Whether the guest would dissolve or precipitate isn't tested.", "known_errors": "In our tests on 6 cases at interfaces, twice the area moved the lowest segregation energy by 0.04 eV on average (8% of the mean size, and at most 0.11 eV), and the change in the work of separation by 0.07 eV on average (8% of the mean size, and at most 0.18 eV). Harder searches on other potentials found a form over 0.05 eV lower, in the bulk or at the interface, in none of 20 random cases, and on the faces in 4 of 20. None of those tests had a compound wire or SiO2. ", "lab_check": "Too few measurements could be compared to pass or fail our segregation energies at interfaces. Against the only one, a loosely measured enthalpy at Al's interface with Al₂O₃, r²SCAN bound the guest too weakly, by 57% of the measured size.", "clean_interface": {"method": "r²SCAN", "surface_cells_of_wire_and_partner": [13, 9], "angle_between_their_shortest_lattice_vectors_deg": 13.9, "wire_strain_percent": 0, "partner_principal_strains_percent": [-1.2, -1.2], "wire_thickness_A": 14.7, "partner_thickness_A": 9.8, "wire_atoms_in_a_full_layer": 13, "wire_atoms_added_at_the_interface": 0, "wires_outer_layers": [{"atoms": 13, "spacing_from_the_partners_first_layer_A": 2.23}], "pairs_across_the_interface": {"Cu-N": {"shortest_A": 3.5}, "Cu-Ta": {"shortest_A": 2.48, "within_3.62_A": {"pairs_per_nm2": 51.4, "mean_A": 2.85}}}, "work_of_separation_J_m2": 3.96, "work_of_parting_one_layer_within_the_wire_J_m2": 2.92, "found_by": "learned potentials' searches over translations and the number of the wire's atoms, with the lowest forms relaxed in r²SCAN. The orientation and termination were chosen, and the interface was kept sharp."}, "in_the_perfect_crystal": [{"form": "interstitial", "r²SCAN": {"nearest_site_of_the_clean_cell_A": 1.79, "guest_to_neighbours_A": {"Cu": [1.94, 1.94, 1.94, 1.94, 1.94, 1.94]}, "guest_Voronoi_volume_A3": 7.3, "largest_move_of_the_host_A": 0.15, "guest_Bader_charge_e": -0.24}}, {"form": "in place of Cu", "r²SCAN": {"site_without_the_guest": {"neighbours": "12 Cu at a mean 2.53 Å", "Voronoi_volume_A3": 11.4}, "guest_to_neighbours_A": {"Cu": [2.46, 2.46, 2.46, 2.46, 2.46, 2.46, 2.46, 2.46, 2.47, 2.47, 2.47, 2.47]}, "guest_Voronoi_volume_A3": 10.6, "largest_move_of_the_host_A": 0.07, "guest_Bader_charge_e": -0.37, "above_the_lowest_eV": 0.14}}], "at_the_interface": [{"form": "in place of Cu, 1.5 Å from the plane (the tightest site)", "such_places_per_nm2": 1.39, "r²SCAN": {"site_without_the_guest": {"neighbours": "9 Cu at a mean 2.44 Å and 1 Ta at a mean 2.48 Å", "Voronoi_volume_A3": 11.2}, "guest_to_neighbours_A": {"Cu": [2.19, 2.19, 2.2, 2.36, 2.36, 2.36, 2.49, 2.5, 2.5], "Ta": [2.29]}, "guest_Voronoi_volume_A3": 9.6, "largest_move_of_the_host_A": 0.24, "guest_Bader_charge_e": -0.53, "segregation_energy_eV": -1.56}}, {"form": "in place of Cu, 0.6 Å from the plane", "such_places_per_nm2": 4.17, "r²SCAN": {"site_without_the_guest": {"neighbours": "9 Cu at a mean 2.57 Å and 2 Ta at a mean 2.71 Å", "Voronoi_volume_A3": 12.6}, "guest_off_that_site_A": 0.69, "guest_to_neighbours_A": {"Cu": [2.08, 2.15, 2.25, 2.38, 2.53], "Ta": [2.31, 2.45, 2.54]}, "guest_Voronoi_volume_A3": 10.8, "largest_move_of_the_host_A": 0.36, "guest_Bader_charge_e": -0.79, "segregation_energy_eV": -1.16}}, {"form": "interstitial, 0.2 Å from the plane", "such_places_per_nm2": 4.17, "r²SCAN": {"nearest_site_of_the_clean_cell_A": 1.21, "guest_to_neighbours_A": {"Cu": [1.92, 1.98, 1.99], "Ta": [2.23, 2.27, 2.28]}, "guest_Voronoi_volume_A3": 9.6, "largest_move_of_the_host_A": 0.78, "guest_Bader_charge_e": -0.96, "segregation_energy_eV": -1.14}}, {"form": "interstitial, 0.3 Å from the plane", "such_places_per_nm2": 4.17, "r²SCAN": {"nearest_site_of_the_clean_cell_A": 1.16, "guest_to_neighbours_A": {"Cu": [1.91, 1.96, 2.06], "Ta": [2.19, 2.3, 2.33]}, "guest_Voronoi_volume_A3": 9.3, "largest_move_of_the_host_A": 0.78, "guest_Bader_charge_e": -0.84, "segregation_energy_eV": -1.11}}, {"form": "in place of Cu, 0.5 Å from the plane (the roomiest site)", "such_places_per_nm2": 4.17, "r²SCAN": {"site_without_the_guest": {"neighbours": "9 Cu at a mean 2.56 Å and 2 Ta at a mean 2.74 Å", "Voronoi_volume_A3": 12.6}, "guest_off_that_site_A": 0.86, "guest_to_neighbours_A": {"Cu": [2.05, 2.17, 2.21, 2.25], "Ta": [2.31, 2.44, 2.46]}, "guest_Voronoi_volume_A3": 10.8, "largest_move_of_the_host_A": 0.61, "guest_Bader_charge_e": -0.88, "segregation_energy_eV": -1.1}}, {"form": "interstitial, 0.2 Å from the plane", "such_places_per_nm2": 4.17, "r²SCAN": {"nearest_site_of_the_clean_cell_A": 1.52, "guest_to_neighbours_A": {"Cu": [1.89, 1.9, 1.96], "Ta": [2.2, 2.2, 2.28]}, "guest_Voronoi_volume_A3": 8.8, "largest_move_of_the_host_A": 0.38, "guest_Bader_charge_e": -1.04, "segregation_energy_eV": -0.99}}], "lowest_form": {"segregation_energy_eV": {"r²SCAN": -1.56, "PBEsol": -1.51, "RPBE": -1.12}, "agreement": "The methods agree on the sign. In r²SCAN, PBEsol and RPBE the interface binds the guest. They span 0.44 eV, or 28% of the largest."}, "cohesion": {"method": "The cell is parted between its two materials by 13 Å of vacuum, with a dipole correction, and relaxed. The change in the work of separation is the guest's energy on the faces less that in its lowest form at the interface (Rice and Wang's measure), so a positive one strengthens it and a negative one embrittles it. This is ideal brittle parting, with no plasticity, and it matters only as far as the guest gathers there. r²SCAN relaxed 6 of the potential's forms on the faces. The two materials stay joined at the cell's second interface.", "lab_check": "This sort missed its lab check, of the sign of a guest's effect on adhesion. With the guest in the lowest form that counted on either face, r²SCAN (in some cases r²SCAN+rVV10) had the right sign in 12 of 13 cases where it lowers a measured adhesion, and in 6 of 11 where it raises one (3 of 11 before we found values on oxides' faces unsound, and stopped counting them). With the guest kept on the wire's face those were 9 of 13 and 9 of 11. Most of the measurements are loose, and a bare face can be far more reactive than a real one.", "doubts": ["Some of these results are doubtful; see the notes after them."], "with_the_guest_on_the_face_of_the_wire": {"form": "added, 0.6 Å beneath the outermost plane of the face of Cu", "r²SCAN": {"guest_to_neighbours_A": {"Cu": [1.9, 2.02, 2.04, 2.08, 2.09, 2.37]}, "guest_Voronoi_volume_A3": 8.6, "largest_move_of_the_host_A": 1.09, "guest_Bader_charge_e": -0.24, "change_in_work_function_eV": -0.17, "segregation_energy_eV": -0.34}, "change_in_work_of_separation_eV_per_guest": {"r²SCAN": 1.22, "PBEsol": 1.17, "RPBE": 0.92}, "at_this_coverage": {"r²SCAN": {"J_m2": 0.27, "percent_of_the_clean_work": 6.9}}, "agreement": "The methods agree on the sign. In r²SCAN, PBEsol and RPBE it raises the work of this parting, which isn't the easiest. They span 0.30 eV, or 25% of the largest."}, "with_the_guest_on_the_face_of_the_other_material": {"form": "added, 1.4 Å beyond the outermost plane of the face of Ta2N", "r²SCAN": {"guest_to_neighbours_A": {"Ta": [2.18, 2.18, 2.18]}, "largest_move_of_the_host_A": 0.09, "guest_Bader_charge_e": -1.23, "change_in_work_function_eV": 0.14, "segregation_energy_eV": -1.41}, "change_in_work_of_separation_eV_per_guest": {"r²SCAN": 0.15, "PBEsol": 0.26}, "at_this_coverage": {"r²SCAN": {"J_m2": 0.03, "percent_of_the_clean_work": 0.8}}}, "notes_on_the_results": {"doubts": ["The clean Cu parts more easily within itself, so this isn't where the joint would break, and its own atoms may also gain by staying on the other face."]}}, "structure": {"about": "The lowest form at the interface, relaxed in r²SCAN, in Å, from the guest outwards. The interface is normal to z.", "cell": [[8.849, 2.19, 0.0], [-6.321, 6.569, 0.0], [0.0, 0.0, 24.458]], "atoms": "B 0.00 0.00 0.00; Cu 1.24 0.67 -1.67; Cu -1.21 0.73 -1.67; Cu -0.03 -1.43 -1.67; Ta 0.00 0.00 2.29; Cu -1.52 -1.75 0.43; Cu -0.76 2.19 0.43; Cu 2.28 -0.44 0.43; Cu 1.60 1.85 0.44; Cu 0.80 -2.32 0.44; Cu -2.41 0.47 0.44; Cu 0.10 2.98 -1.67; Cu 2.54 -1.59 -1.67; Cu -2.64 -1.41 -1.67; Cu 0.00 1.47 -3.74; Cu 1.28 -0.75 -3.74; Cu -1.28 -0.74 -3.74; Ta 0.82 2.95 2.64; Ta 2.15 -2.19 2.63; Ta -2.97 -0.77 2.64; Ta -0.85 -2.95 2.63; Ta -2.13 2.21 2.63; Ta 2.98 0.74 2.63; Cu -2.46 2.85 -1.60; Cu 3.70 0.69 -1.60; Cu -1.25 -3.56 -1.60; Cu 2.55 2.90 -1.66; Cu -3.80 0.75 -1.67; Cu 1.24 -3.67 -1.67; N -0.42 1.66 3.87; N -1.23 -1.20 3.87; N 1.65 -0.47 3.87; Cu 3.89 -2.35 0.49; Cu -3.91 2.36 0.46; Cu -2.52 1.44 -3.72; Cu 2.51 1.45 -3.72; Cu 0.01 -2.92 -3.73; Cu -4.85 0.01 0.46; Cu 4.87 -0.01 0.49; N -3.36 0.96 3.92; N 0.85 -3.39 3.92; N 2.51 2.43 3.92; Cu -1.26 3.64 -3.71; Cu 3.79 -0.74 -3.71; Cu -2.53 -2.93 -3.71; Cu 1.28 3.67 -3.73; Cu -3.83 -0.74 -3.73; Cu 2.55 -2.96 -3.73; Ta 0.42 -1.69 5.17; Ta -1.67 0.48 5.18; Ta 1.26 1.21 5.18; Cu 5.06 -1.47 -1.62; Cu 0.00 -0.01 -5.79; Ta -5.06 1.46 2.67; Ta 5.06 -1.46 2.68; N 4.63 0.24 3.96; N 3.80 -2.68 3.96; Ta -0.84 3.40 5.21; Ta -2.52 -2.43 5.21; Ta 3.37 -0.97 5.21; Cu 1.26 2.19 -5.80; Cu -2.53 -0.01 -5.80; Cu 1.27 -2.19 -5.80; Cu -1.26 2.19 -5.80; Cu 2.53 -0.01 -5.80; Cu -1.26 -2.20 -5.80; Cu -5.06 1.45 -3.74; Cu 6.40 -2.03 0.49; Cu -6.42 2.00 0.46; Ta -3.79 2.67 5.21; Ta -4.64 -0.24 5.21; Cu -3.79 2.18 -5.80; Cu 3.80 -2.19 -5.81; Ta 0.01 -0.01 7.56; Cu -5.06 -0.01 -5.80; Cu 5.06 -0.01 -5.81; Cu -1.24 0.72 -7.86; Cu 0.00 -1.45 -7.86; Cu 1.26 0.71 -7.86; N 6.74 -1.94 3.96; Ta -2.10 2.18 7.56; Ta 0.85 2.91 7.57; Ta -2.94 -0.73 7.57; Ta -0.83 -2.93 7.56; Ta 2.95 0.73 7.56; Ta 2.11 -2.20 7.56; Cu 0.01 2.91 -7.90; Cu -2.52 -1.46 -7.90; Cu 2.53 -1.46 -7.90; Cu -3.78 0.72 -7.84; Ta -6.74 1.95 5.21; Cu 2.52 2.91 -7.84; Cu 1.27 -3.64 -7.84; Cu -2.51 2.92 -7.88; Cu -1.27 -3.64 -7.88; Cu 3.79 0.71 -7.88; Cu -6.32 2.19 -5.80; Cu 6.32 -2.20 -5.81; N -0.41 1.70 8.84; N -1.26 -1.22 8.84; N 1.69 -0.50 8.84; Ta 5.06 -1.47 7.56; Ta -5.05 1.45 7.59; Cu 5.06 -1.46 -7.93; N -3.37 0.99 8.87; N 2.56 2.43 8.87; N 0.84 -3.43 8.87; N 4.64 0.24 8.83; N 3.80 -2.69 8.83; Cu 0.02 1.45 -9.99; Cu -1.26 -0.72 -9.99; Cu 1.26 -0.74 -9.99; Ta -1.67 0.49 10.13; Ta 1.27 1.20 10.13; Ta 0.42 -1.70 10.13; Cu -2.48 1.41 -9.90; Cu 2.47 1.44 -9.90; Cu 0.03 -2.86 -9.90; Cu -3.85 -0.74 -9.95; Cu 1.29 3.71 -9.95; Cu 2.57 -2.97 -9.95; Ta -0.84 3.41 10.13; Ta -2.52 -2.45 10.13; Ta 3.39 -0.98 10.13; Cu -1.21 3.63 -10.03; Cu -2.54 -2.87 -10.03; Cu 3.76 -0.77 -10.03; Cu -5.05 1.46 -9.82; Ta -4.58 -0.28 10.18; Ta -3.78 2.73 10.18; N 6.75 -1.95 8.83; Cu 0.01 -0.01 -12.15; Cu -1.29 2.03 -12.10; Cu -1.11 -2.15 -12.10; Cu 2.42 0.10 -12.10; Cu -2.65 -0.21 -12.06; Cu 1.16 2.40 -12.06; Cu 1.52 -2.21 -12.06; Ta -6.79 1.91 10.18; Cu -3.73 1.95 -11.89; Cu 3.91 -2.36 -12.14; Cu -5.28 0.07 -11.89; Cu 4.86 -0.02 -12.14; Cu -6.14 2.35 -11.89; Cu 6.42 -2.01 -12.14"}, "run_times": ["relaxations with the learned potential PET-MAD, which propose the guest's sites, 4 runs (108 to 145 atoms): 211 to 414 s each on 16 vCPUs (AMD EPYC, Intel Xeon).", "r²SCAN relaxation, 5 runs (108 to 109 atoms): 95 to 497 s each on 8 vCPUs (AMD EPYC, Intel Xeon).", "r²SCAN single point, with a search for lower electronic states, in the DFT code, 2 runs (108 to 145 atoms): 36 to 105 s each on one H200.", "r²SCAN single point, with a search for lower electronic states, in the DFT code, 3 runs (108 to 145 atoms): 643 to 1,679 s each on 16 vCPUs (AMD EPYC, AMD EPYC 9755, Intel Xeon).", "PBEsol stresses of the perfect crystal, for its lattice, in the DFT code (1 atoms): 4 s on 16 vCPUs (AMD EPYC).", "PBEsol single point, with a search for lower electronic states, in the DFT code, 2 runs (109 to 145 atoms): 286 to 1,084 s each on 16 vCPUs (AMD EPYC, Intel Xeon).", "PBEsol single point, with a search for lower electronic states, in the DFT code, 2 runs (108 to 145 atoms): 22 to 41 s each on one H200.", "RPBE stresses of the perfect crystal, for its lattice, in the DFT code (1 atoms): 5 s on 16 vCPUs (AMD EPYC).", "RPBE single point, with a search for lower electronic states, in the DFT code, 2 runs (109 to 145 atoms): 527 to 978 s each on 16 vCPUs (AMD EPYC, Intel Xeon).", "RPBE single point, with a search for lower electronic states, in the DFT code, 5 runs (108 to 146 atoms): 30 to 55 s each on one H100.", "r²SCAN relaxation, in which at least one calculation stopped for want of memory: 472 s on 8 vCPUs (AMD EPYC).", "r²SCAN relaxation, 2 runs (145 atoms): 14 to 30 s each on one H200.", "r²SCAN relaxation, 15 runs (145 to 146 atoms): 314 to 1,520 s each on 16 vCPUs (AMD EPYC, AMD EPYC 9755, Intel Xeon).", "r²SCAN single point, with a search for lower electronic states, in the DFT code, 9 runs (145 to 146 atoms): 60 to 119 s each on one H100.", "PBEsol single point, with a search for lower electronic states, in the DFT code, 4 runs (145 to 146 atoms): 36 to 48 s each on one H100.", "r²SCAN relaxation, 5 runs (145 to 146 atoms): 24 to 42 s each on one H100.", "RPBE single point, with a search for lower electronic states, in the DFT code (145 atoms): 56 s on one H200."]}